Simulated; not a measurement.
{"kind": "a ferroelectric domain wall in a random alloy", "material": "Al₀.₇₄₁Sc₀.₁₃₀Y₀.₁₃₀N", "phase": "wurtzite (P6₃mc), whose non-polar parent has flat hexagonal layers. That phase is assumed, and needn't be the stable one, nor switch in practice", "condition": "on its own relaxed lattice", "wall": "180° wall on (10-10), the zigzag inversion boundary IDB*", "method": "Plane-wave PAW DFT at 0 K, with no applied field and no zero-point energy, in the DFT code, whose builds are named with the runs below. The main method is r²SCAN+rVV10, on whose forces the structures were relaxed. The periodic cell has 216 sites and two walls, and is 25 Å long. It holds one random arrangement (number 1), with the guests spread evenly over the planes, and its lattice is the single domain's, relaxed in the host's shape. The wall's energy is the mean of four walls, from two cells in which the domains have changed places, so that the alloy's local preference for either domain cancels. One wall was then put at four places, 2.8 Å apart, which climbing elastic bands join, with the wall held flat, so that all the rows of atoms in one plane reverse together. A wall that moves row by row meets lower barriers. The learned potential PET-MAD proposed starts and steps. It relaxed 6 shaken copies of each single domain, 11 of each place of the wall and several starting paths for each band, and DFT tried the lowest. A copy of a single domain in which a row had reversed wasn't counted, though in a rich alloy one can be lower. The values in r²SCAN, PBEsol, LDA and HSE06 are single points on the main method's structures, stretched as each one's lattice of the pure host is, which tend to agree better than separate relaxations would. In a rich alloy the pure host's stretch leaves the other methods under stress. The DFT code's energies are on a shifted 2×2×1 k-mesh, at a cutoff of 540 eV (510 in HSE06). Its search for lower electronic states was on for each of those points, which were closed shells, without spin.", "numerical_checks": "One arrangement in a small cell is only a sample. Along one series of AlScN the wall's energy strayed from a smooth trend by up to about 20%. Barriers hold only for the cell that is named, since in AlN eight lone defects' effects on one changed by 100% of their mean size, on average, in a cell of twice the area.", "series": ["The 180° wall on (10-10), the zigzag inversion boundary IDB*, in AlN alloyed with Sc and Y in the ratio 1:1, in arrangement 1, changing the share of its Al that is replaced", "The 180° wall on (10-10), the zigzag inversion boundary IDB*, in AlN with about 25% of its Al replaced, in arrangement 1, changing the guests"], "lab_check": "No measured barrier or binding energy was found, nor any directly measured wall energy, so those are unchecked. The main method met five of six marks on walls' structure and gap, which were set beforehand. At GaN's (10-10) wall one domain's Ga layers lie 7.5 pm along c from the other's N layers, against a measured 8 ± 1 (7% less), and the wall expands by 4.7 pm, against 0 ± 4, which is the miss (1.7% of the planes' spacing; Labat et al., doi:10.1021/acsnano.5b03857). That plane is lower than (11-20), as is seen. The gap there is unchanged within 0.4%, where luminescence suggests a fall of 0.55% (arXiv:1607.04036). That met its mark only barely, so small changes of a gap shouldn't be trusted. In GaN with 31% Sc, the steps between facing columns are 2% larger for the metals, and 15% smaller for N, than those imaged in a film that its authors modelled at that share (arXiv:2312.08645).", "wall_energy_mJ_per_m2": {"r²SCAN+rVV10": 159, "r²SCAN": 150, "PBEsol": 146, "LDA": 156, "HSE06": 146}, "mean_barrier_of_the_three_steps_in_both_directions_mJ_per_m2": {"r²SCAN+rVV10": 388, "r²SCAN": 388, "PBEsol": 349, "LDA": 366, "HSE06": 383}, "agreement": "The methods agree on the sign of the wall's energy, and span 8% of the largest value. The methods agree on the sign of the mean barrier to one step of the wall, and span 10% of the largest value.", "frame": "The wall lies in the xy plane, with the domain A above it and B below, and a step moves it upwards, so that B grows. From the non-polar parent, A's cations are shifted against its anions towards +x, and B's towards −x, and at a 90° wall both towards +z as well. A row is a line of atoms along x.", "steps": [{"band": 1, "cations_in_the_rows_that_reverse": {"Al": 9, "Y": 2, "Sc": 1}, "barrier_upwards_and_downwards_eV": {"r²SCAN+rVV10": [2.135, 3.14], "r²SCAN": [2.156, 3.153], "PBEsol": [1.937, 2.843], "LDA": [1.99, 2.933], "HSE06": [2.124, 3.119]}}, {"band": 2, "cations_in_the_rows_that_reverse": {"Al": 8, "Sc": 2, "Y": 2}, "barrier_upwards_and_downwards_eV": {"r²SCAN+rVV10": [2.557, 2.107], "r²SCAN": [2.575, 2.125], "PBEsol": [2.333, 1.918], "LDA": [2.398, 1.963], "HSE06": [2.543, 2.089]}}, {"band": 3, "cations_in_the_rows_that_reverse": {"Al": 9, "Sc": 2, "Y": 1}, "barrier_upwards_and_downwards_eV": {"r²SCAN+rVV10": [2.491, 1.918], "r²SCAN": [2.484, 1.918], "PBEsol": [2.242, 1.724], "LDA": [2.33, 1.807], "HSE06": [2.444, 1.868]}}], "in_r²SCAN+rVV10": {"lattice_Å": {"a": 3.262, "c": 5.05}, "shift_between_the_domains_as_a_share_of_the_pure_host's": 0.93, "wall's_area_in_the_cell_Å2": 98.9, "pure_host's_wall_energy_mJ_per_m2": 257, "bonds_and_charges": {"about": "An ion's neighbours are the counter-ions within 1.27 times the mean of its three shortest bonds.", "in_a_single_domain": {"Al": {"ions_by_number_of_neighbours": {"4": 80}, "shortest_mean_longest_bond_Å": [1.824, 1.915, 2.035], "least_and_most_Bader_charge": [2.48, 2.5]}, "N": {"least_and_most_Bader_charge": [-2.5, -1.99]}, "Sc": {"ions_by_number_of_neighbours": {"4": 11, "5": 3}, "shortest_mean_longest_bond_Å": [1.999, 2.109, 2.614], "least_and_most_Bader_charge": [1.85, 1.93]}, "Y": {"ions_by_number_of_neighbours": {"4": 11, "5": 3}, "shortest_mean_longest_bond_Å": [2.133, 2.23, 2.779], "least_and_most_Bader_charge": [1.94, 2.0]}}, "within_2.9_Å_of_the_walls": {"Al": {"ions_by_number_of_neighbours": {"4": 35}, "shortest_mean_longest_bond_Å": [1.823, 1.906, 2.046], "least_and_most_Bader_charge": [2.48, 2.51]}, "N": {"least_and_most_Bader_charge": [-2.51, -2.01]}, "Sc": {"ions_by_number_of_neighbours": {"4": 3, "5": 3}, "shortest_mean_longest_bond_Å": [2.019, 2.147, 2.65], "least_and_most_Bader_charge": [1.86, 1.93]}, "Y": {"ions_by_number_of_neighbours": {"4": 6, "5": 1}, "shortest_mean_longest_bond_Å": [2.136, 2.217, 2.545], "least_and_most_Bader_charge": [1.95, 2.0]}}}}, "gap_on_the_k-mesh,_which_misses_Γ,_in_a_single_domain_and_with_the_walls_eV": {"r²SCAN+rVV10": [3.72, 3.78], "HSE06": [4.62, 4.69]}, "structure_in_r²SCAN+rVV10": {"about": "The atoms within 2.9 Å of the plane where the domains were joined, in Å.", "cell": [[10.101, 0.0, 0.0], [0.0, 9.787, 0.0], [0.01, 1.571, 25.417]], "atoms": ["Al -0.362 6.363 -1.930", "N 2.806 6.640 -1.927", "Al -0.370 0.005 -2.014", "N 2.470 -0.070 -1.930", "Al -0.370 3.384 -1.942", "N 2.847 3.098 -1.992", "Al 4.715 6.469 -1.826", "N 7.869 6.193 -1.998", "Y 4.717 0.049 -1.782", "N 7.814 0.184 -1.986", "Al 4.729 3.241 -1.889", "N 7.831 3.307 -1.939", "Al 2.026 8.109 -1.067", "N 0.005 8.105 -0.993", "Al 2.002 1.615 -1.199", "N 0.113 1.674 -1.309", "Sc 2.414 4.867 -0.936", "N 0.267 4.878 -0.909", "Y 7.562 8.099 -0.926", "N 5.303 7.938 -0.827", "Al 7.372 1.736 -1.030", "N 5.494 1.865 -0.856", "Al 7.119 4.770 -1.055", "N 5.089 4.851 -0.958", "Al 0.311 8.074 0.985", "N 2.199 7.971 0.774", "Sc 0.026 1.653 0.813", "N 2.101 1.680 0.642", "Al 0.419 4.950 1.022", "N 2.323 4.995 1.136", "Al 5.430 8.172 1.049", "N 7.302 8.330 1.243", "Al 5.587 1.654 0.982", "N 7.633 1.621 0.942", "Al 5.308 4.809 0.937", "N 7.196 4.614 0.792", "Y 2.681 9.781 1.897", "N -0.161 9.657 2.004", "Sc 2.788 3.159 1.836", "N -0.233 3.420 1.922", "Al 2.905 6.599 1.853", "N -0.120 6.518 1.915", "Al 7.973 9.846 2.002", "N 4.941 9.853 1.857", "Al 7.971 3.274 1.841", "N 4.876 3.181 1.790", "Y 7.790 6.364 1.953", "N 4.882 6.522 1.899"]}, "run_times": ["r²SCAN+rVV10 relaxation of the unit cell, with starts or steps proposed by the learned potential PET-MAD, and its Berry phases (4 atoms): 26 s on 8 vCPUs (AMD EPYC).", "r²SCAN+rVV10 relaxations and elastic bands of a clean wall in the DFT code, with starts or steps proposed by the learned potential PET-MAD (36 atoms): 259 s on 8 vCPUs (AMD EPYC).", "r²SCAN+rVV10 single points, with a search for lower electronic states (36 atoms): 39 s on 8 vCPUs (AMD EPYC).", "r²SCAN+rVV10 relaxations of the alloy's two single domains, in the DFT code, with starts or steps proposed by the learned potential PET-MAD (216 atoms): 439 s on 16 vCPUs (AMD EPYC).", "r²SCAN+rVV10 relaxations of the alloy with the wall at one place, in the DFT code, with starts or steps proposed by the learned potential PET-MAD, 5 runs (216 atoms): 192 to 303 s each on 16 vCPUs (AMD EPYC).", "r²SCAN+rVV10 elastic bands of one step of the wall, in the DFT code, with starts or steps proposed by the learned potential PET-MAD, 3 runs (216 atoms): 1,616 to 1,886 s each on 16 vCPUs (AMD EPYC).", "r²SCAN+rVV10 single points, with a search for lower electronic states (216 atoms): 1,603 s on 16 vCPUs (AMD EPYC).", "r²SCAN relaxation of the unit cell, with starts or steps proposed by the learned potential PET-MAD, and its Berry phases (4 atoms): 22 s on 8 vCPUs (AMD EPYC).", "r²SCAN single points, with a search for lower electronic states (216 atoms): 1,364 s on 16 vCPUs (AMD EPYC).", "PBEsol relaxation of the unit cell, with starts or steps proposed by the learned potential PET-MAD, and its Berry phases (4 atoms): 20 s on 8 vCPUs (AMD EPYC).", "PBEsol single points, with a search for lower electronic states (216 atoms): 340 s on 16 vCPUs (AMD EPYC).", "LDA relaxation of the unit cell, with starts or steps proposed by the learned potential PET-MAD, and its Berry phases (4 atoms): 17 s on 8 vCPUs (AMD EPYC).", "LDA single points, with a search for lower electronic states (216 atoms): 341 s on 16 vCPUs (AMD EPYC).", "HSE06 relaxation of the unit cell, with starts or steps proposed by the learned potential PET-MAD (4 atoms): 19 s on 8 vCPUs (AMD EPYC).", "HSE06 single points, with a search for lower electronic states (216 atoms): 150 s on one H200."]}